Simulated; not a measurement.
{"formula": "Tl3WBr2Cl6", "space_group": "P-1", "property": "band gap", "method": {"name": "HSE06, without phonons or spin–orbit coupling", "program": "dft", "known_error": "In our one test on a magnet of a 4d or 5d metal HSE06's gap was about 2 eV wider than the measured one, and in 44 magnetic insulators of 3d metals it missed by 0.7 eV on average."}, "notes": ["Spin–orbit coupling, which is left out, may narrow or close this gap.", "In our tests on 202 insulators with thallium, it took 0.15 eV off the gap in the median, and up to 1.0.", "An atomic sphere holds only a third to three quarters of a 4d or 5d ion's spin.", "Coordinates of k are in the reciprocal axes of the conventional cell.", "The remaining notes are on the crystal's structure and ground state.", "The magnetic orders were compared without spin–orbit coupling, which is strong on W, and can change which is lowest.", "r²SCAN+U+rVV10 can choose the wrong magnetic order, or give one to a crystal that really has none.", "A U can give moments to a compound with one d electron that really has none, as it does the metal SrVO₃, and VO₂, whose ions really pair.", "With a U, an order of the d orbitals can distort a crystal far more than it really does."], "caution": "The crystal's structure or ground state is in some doubt; see the notes after the results.", "values": {"band_gap_eV": 0.88, "gap_type": "direct", "valence_top_at": "zone-boundary point k = (0.5, 0, 0.5)", "conduction_bottom_at": "zone-boundary point k = (0.5, 0, 0.5)", "least_direct_gap_eV": 0.88, "band_gap_with_spin_orbit_eV": null, "sizes_of_the_largest_moments_within_atomic_spheres_μB": {"W": 0.6}}, "structure": {"cell": {"a": 5.484, "b": 8.313, "c": 8.696, "alpha": 68.1, "beta": 81.32, "gamma": 78.93}, "sites": [["Tl", "1a", 0, 0, 0], ["Tl", "1c", 0, 0.5, 0], ["Tl", "1f", 0.5, 0, 0.5], ["W", "1g", 0, 0.5, 0.5], ["Br", "2i", 0.4376, 0.1794, 0.1114], ["Cl", "2i", 0.1284, 0.7115, 0.5815], ["Cl", "2i", 0.2664, 0.2717, 0.6782], ["Cl", "2i", 0.3019, 0.5374, 0.2816]], "relaxed_in": "r²SCAN+U+rVV10 (U = 3 eV on W)", "starting_structure": "a calculated one from the Alexandria database"}, "ground_state": {"method": "r²SCAN+U+rVV10", "program": "dft", "energy_above_hull_meV_per_atom": 111, "band_gap_eV": 0.45, "band_gap_with_spin_orbit_eV": 0.35, "magnetic_order": "ferromagnetic", "kind_of_order_is_decided_in_this_method": false}, "notes_on_the_results": {"notes": ["Both edges belong to the majority spin.", "HSE06 with spin–orbit coupling isn't set up here for magnets. The change that the coupling makes in r²SCAN+U+rVV10 would leave a gap of 0.78 eV, but what it does to this partly filled shell there needn't hold in HSE06.", "The remaining notes are on the crystal's structure and ground state.", "The crystal's relaxation began in space group C2/m with 12 atoms in the primitive cell, and didn't keep that symmetry.", "The magnetic order is undecided, since the lowest states are too close to rank with confidence.", "The gap depends on the order: in r²SCAN+U+rVV10 and on the same k-points, another state, with opposed spins and no net moment, has a gap that is 0.10 eV wider.", "The gap in r²SCAN+U+rVV10 may be too narrow, but a U on Mo or W can also open a gap in a crystal that is really a metal."]}, "run_times": {"this_property": ["HSE06 single point with band energies, 2 runs (12 atoms, 24 k-points, bands at 5 k-points, spin-polarised): 31 to 79 s each on 16 vCPUs.", "PBEsol+U single point, 2 runs (12 atoms, 8 k-points, spin-polarised): 16 s each on 4 vCPUs (Intel Xeon).", "PBEsol+U search for the lowest filling of the orbitals (12 atoms, 8 k-points, spin-polarised, light settings): 3.0 min on 4 vCPUs (Intel Xeon).", "Together these used 43 vCPU-minutes."]}}